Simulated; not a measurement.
{"material": "Hf0.5Zr0.5O2 with Ti on 6.25% of the cation sites, as a (111) film at -1% biaxial strain", "series": ["Hf0.5Zr0.5O2 with 2 X on cation sites, in a cell of 32 formula units, as a (111) film at -1% strain: the element X changes", "Hf0.5Zr0.5O2 with 2 Ti on cation sites, in a cell of 32 formula units, as a (111) film: the strain changes", "Fluorite oxides with 2 Ti on cation sites, in a cell of 32 formula units, as a (111) film at -1% strain: the host changes"], "method": "Plane-wave PAW DFT in our DFT code, with static nuclei, in a neutral periodic cell of 32 formula units, Hf15Zr15Ti2O64. Structures were searched with the learned potential PET-MAD, which also proposed the steps, and relaxed on r²SCAN+rVV10's forces at the k-point (¼, ¼, ¼). Values in r²SCAN, PBEsol and LDA are each relaxed again in that functional, on its own lattice, and HSE06's are single points on the r²SCAN+rVV10 structures. Energies, gaps and charges are taken on four k-points that include Γ, after a search for lower electronic states, which also tries spin in the main method, and in the others if the gap is narrow. A gap is between the last filled and the first empty level there, a defect's included. The smooth cutoff is centred at 570 eV, or 510 eV in HSE06. The film is a bulk cell with no surfaces, whose plane is held at this strain from the same composition's stress-free polar phase (positive is tensile). It can stretch and shear out of that plane. The polar phase's long axis is a, its polar and spacer layers alternate along b, and its polar axis is c. Space groups are those of the pure oxides. The starting state was tested for a plateau by relaxing its atoms further, towards 0.001 eV/Å, and then its cell if they moved, and any fall of over 0.5 meV per formula unit was kept. The reversed states and any minimum on a route weren't tested so. The cations are in one fixed quasi-random arrangement. Coordinations are Hoppe's effective ones, with their weighted bond lengths. The dopants' and vacancies' sites aren't searched again in the reversed state, so it can differ in energy. Uniform reversal is a climbing elastic band on which the rows of anions along c are held in step, as is the ions' net shift along a and b. The atoms are otherwise free. A barrier is its top over the starting state. That top wasn't tested for a second unstable direction, so a lower way may lie beside it. The polarisation is half the charge that a reversal moves along c, by Berry phases. Those phases, and the images' and the reversed state's energies, are at (¼, ¼, ¼). The steepest slope is the field along c at which the band's own path would run downhill throughout. Nothing is relaxed in a field, so it only estimates the intrinsic coercive field. Real films switch by nuclei and moving walls, at lower fields. The free path holds no atoms, and its barrier depends on the cell's size. It was searched with PET-MAD, on which its way between the saddles rests. The other methods have only the saddle that is highest in the main one.", "known_errors": ["The checks against measurements give mean differences, for r²SCAN+rVV10 unless another method is named. Our marks were set beforehand. A value's is in brackets, and changes between compositions or stresses have to be within 50% of their size, with 80% going the right way.", "The polarisation by the tetragonal route, against spontaneous ones inferred from Y-doped HfO2 films: 12% off on 3 values (mark 20%). This met our marks.", "That polarisation, against √3 times the remanent one of (111) HfO2 films with Ce, Y or Zr: 2.1 times as large on 5 values (mark 20%); the changes are 46% off; 2 of 2 go the right way. This missed our marks. A remanent value counts only the part of a film that is polar and switches.", "The steepest slope of a uniform reversal's energy against its polarisation, on the route where it's least, against the coercive fields along c of (111) HfO2 films with Ce, Y or Zr: 7.7 times as large on 5 values (mark 50%). This missed our marks. Films switch by nuclei and moving walls.", "Barriers have no measured values. Other dopants weren't checked, nor the effects of vacancies or strain.", "VASP's r²SCAN+rVV10 differs by 4% on 22 barriers (of 74 meV per formula unit on average).", "In undoped crystals, on 24 barriers (of 106 meV per formula unit on average), the differences from the RPA are 5% for r²SCAN+rVV10, 7% for r²SCAN, 5% for PBEsol, 9% for LDA and 12% for HSE06.", "The free path is searched twice, the second time harder, and the lower sound one is kept. ", "Our DFT code warns that the Berry phases' mesh is coarse, but 2×2×4 k-points changed 15 polarisations by 0.3% at most.", "Another quasi-random arrangement of the dopants changed 48 uniform barriers by 11% on average, and 37 meV per formula unit at most."], "starting_state": {"r²SCAN+rVV10": {"a_b_c_A": [5.217, 5.0, 5.031], "angles_deg": [89.3, 89.3, 89.3], "volume_per_cation_site_A3": 32.8, "by_element": {"Ti": {"coordination": 6.1, "bond_A": 2.021, "bader_charge_e": 2.36}, "Hf": {"coordination": 6.8, "bond_A": 2.124, "bader_charge_e": 2.73}, "Zr": {"coordination": 6.8, "bond_A": 2.136, "bader_charge_e": 2.69}, "O": {"coordination": 3.4, "bond_A": 2.12, "bader_charge_e": -1.34}}, "mean_anion_shifts_from_fluorite_A": {"tetragonal_along_a": 0.356, "polar_along_c": 0.293, "antipolar_along_c": 0.29}, "mean_stress_in_the_plane_GPa": -4.1}, "gap_eV": {"r²SCAN+rVV10": 3.43, "HSE06": 4.72}}, "uniform_reversal": {"by the tetragonal structure": {"motion": "The threefold oxygens go back through their fluorite sites, and the same layers end polar.", "barrier_meV_per_formula_unit": {"r²SCAN+rVV10": 57.0, "r²SCAN": 53.5, "PBEsol": 54.8, "LDA": 56.5, "HSE06": 50.7}, "polarisation_uC_per_cm2": {"r²SCAN+rVV10": 56.1, "r²SCAN": 53.5, "PBEsol": 56.8, "LDA": 59.5}, "steepest_slope_as_a_field_there_and_back_MV_per_cm": {"r²SCAN+rVV10": [13.3, 12.5], "r²SCAN": [12.0, 11.0], "PBEsol": [13.1, 12.3], "LDA": [13.7, 13.2]}, "reversed_state's_energy_meV_per_formula_unit": {"r²SCAN+rVV10": 1.1, "r²SCAN": 0.9, "PBEsol": 0.9, "LDA": 1.1}, "r²SCAN+rVV10": {"band": "It began as a straight one by the undistorted tetragonal structure, since a band by way of the relaxed tetragonal minimum was higher.", "polarisation_normal_to_the_film_uC_per_cm2": 33.1, "anions'_mean_travel_against_the_cations_A": 0.584, "effective_charge_of_an_anion_over_that_travel_e": -1.97, "images": {"charge_switched_uC_per_cm2": [0.0, 7.5, 14.9, 23.2, 34.3, 43.0, 55.0, 66.0, 74.7, 86.9, 96.8, 104.7, 112.2], "energy_meV_per_formula_unit": [0.0, 8.3, 27.0, 47.2, 57.1, 53.9, 49.5, 53.3, 56.3, 49.1, 28.1, 9.1, 1.1], "largest_force_left_eV_per_A": 0.04}}, "top": {"r²SCAN+rVV10": {"a_b_c_A": [5.22, 5.037, 5.045], "angles_deg": [88.7, 89.2, 88.9], "volume_per_cation_site_A3": 33.14, "by_element": {"Ti": {"coordination": 4.8, "bond_A": 1.951, "bader_charge_e": 2.35}, "Hf": {"coordination": 6.2, "bond_A": 2.113, "bader_charge_e": 2.73}, "Zr": {"coordination": 6.4, "bond_A": 2.132, "bader_charge_e": 2.69}, "O": {"coordination": 3.1, "bond_A": 2.11, "bader_charge_e": -1.34}}, "mean_anion_shifts_from_fluorite_A": {"tetragonal_along_a": 0.31, "polar_along_c": 0.108, "antipolar_along_c": 0.081}, "mean_stress_in_the_plane_GPa": -2.8}, "gap_eV": {"r²SCAN+rVV10": 3.48, "HSE06": 4.77}}}, "with the layers changing roles": {"motion": "The spacer layers turn polar as the polar ones turn into spacers. Halfway is the Pbcn structure, or the tetragonal one where the antipolar shift vanishes.", "barrier_meV_per_formula_unit": {"r²SCAN+rVV10": 70.2, "r²SCAN": 52.4, "PBEsol": 66.0, "HSE06": 42.9}, "HSE06_along_the_band": {"about": "The r²SCAN+rVV10 top is image 6, where the start is 0. HSE06 was run on each inner image whose r²SCAN+rVV10 energy over the start is positive and exceeds 80% of HSE06's at that top, and its highest counts as its top. Its own path wasn't relaxed.", "energy_by_image_meV_per_formula_unit": {"2": 21.2, "3": 34.6, "4": 41.8, "5": 42.6, "6": 42.9, "7": 42.6, "8": 40.5, "9": 33.4, "10": 20.7}}, "another_way": "In r²SCAN+rVV10 this band keeps an antipolar shift halfway, as the Pbcn structure does. A second band to the same state, begun by the tetragonal structure, has a barrier of 58.0 meV per formula unit. So this route's other values aren't for the lowest way to that state.", "polarisation_uC_per_cm2": {"r²SCAN+rVV10": 56.3, "r²SCAN": 53.8, "PBEsol": 57.0, "LDA": 59.6}, "steepest_slope_as_a_field_there_and_back_MV_per_cm": {"r²SCAN+rVV10": [10.9, 10.5], "r²SCAN": [8.9, 8.6], "PBEsol": [10.6, 10.2]}, "reversed_state's_energy_meV_per_formula_unit": {"r²SCAN+rVV10": -0.1, "r²SCAN": -0.1, "PBEsol": -0.2, "LDA": -0.2}, "no_field": "In LDA the band takes another way, or is too irregular for one.", "antipolar_shift_near_halfway_A": {"r²SCAN+rVV10": 0.19, "r²SCAN": 0.24, "PBEsol": 0.19, "LDA": 0.02}, "r²SCAN+rVV10": {"polarisation_normal_to_the_film_uC_per_cm2": 33.2, "anions'_mean_travel_against_the_cations_A": 0.586, "effective_charge_of_an_anion_over_that_travel_e": -1.97, "images": {"charge_switched_uC_per_cm2": [0.0, 9.8, 20.4, 31.2, 40.4, 47.4, 55.0, 65.3, 73.2, 82.0, 92.3, 102.9, 112.6], "energy_meV_per_formula_unit": [0.0, 13.0, 36.2, 55.8, 67.1, 70.5, 70.6, 69.2, 64.5, 53.3, 35.1, 12.5, -0.1], "largest_force_left_eV_per_A": 0.04}}, "top": {"r²SCAN+rVV10": {"a_b_c_A": [5.388, 4.998, 5.101], "angles_deg": [88.5, 86.7, 87.5], "volume_per_cation_site_A3": 34.24, "by_element": {"Ti": {"coordination": 5.0, "bond_A": 1.942, "bader_charge_e": 2.36}, "Hf": {"coordination": 5.9, "bond_A": 2.094, "bader_charge_e": 2.73}, "Zr": {"coordination": 5.9, "bond_A": 2.11, "bader_charge_e": 2.69}, "O": {"coordination": 3.0, "bond_A": 2.092, "bader_charge_e": -1.34}}, "mean_anion_shifts_from_fluorite_A": {"tetragonal_along_a": 0.395, "polar_along_c": 0.007, "antipolar_along_c": 0.193}, "mean_stress_in_the_plane_GPa": -1.7}, "gap_eV": {"r²SCAN+rVV10": 3.81, "HSE06": 5.11}}}, "across the cation planes": {"motion": "The threefold oxygens go on through a plane of cations, by the Pbcm structure. That moves charge the opposite way to the other two routes.", "barrier_meV_per_formula_unit": {"r²SCAN+rVV10": 128.5, "r²SCAN": 141.4, "PBEsol": 131.3, "LDA": 127.4, "HSE06": 156.6}, "polarisation_uC_per_cm2": {"r²SCAN+rVV10": 66.9, "r²SCAN": 68.7, "PBEsol": 66.5, "LDA": 65.9}, "steepest_slope_as_a_field_there_and_back_MV_per_cm": {"r²SCAN+rVV10": [14.3, 14.5], "r²SCAN": [15.2, 15.3], "PBEsol": [15.0, 15.2], "LDA": [15.9, 16.2]}, "reversed_state's_energy_meV_per_formula_unit": {"r²SCAN+rVV10": -0.9, "r²SCAN": -1.0, "PBEsol": -1.0, "LDA": -1.0}, "r²SCAN+rVV10": {"polarisation_normal_to_the_film_uC_per_cm2": 39.5, "anions'_mean_travel_against_the_cations_A": 0.675, "effective_charge_of_an_anion_over_that_travel_e": -2.03, "images": {"charge_switched_uC_per_cm2": [0.0, 8.3, 19.2, 32.9, 49.1, 66.7, 84.7, 100.8, 114.4, 125.3, 133.8], "energy_meV_per_formula_unit": [0.0, 8.5, 36.0, 75.6, 112.7, 128.4, 112.2, 74.5, 34.5, 7.3, -0.9], "largest_force_left_eV_per_A": 0.04}}, "top": {"r²SCAN+rVV10": {"a_b_c_A": [5.24, 4.958, 4.969], "angles_deg": [90.5, 89.8, 89.5], "volume_per_cation_site_A3": 32.27, "by_element": {"Ti": {"coordination": 5.5, "bond_A": 1.975, "bader_charge_e": 2.34}, "Hf": {"coordination": 6.2, "bond_A": 2.111, "bader_charge_e": 2.72}, "Zr": {"coordination": 6.2, "bond_A": 2.125, "bader_charge_e": 2.68}, "O": {"coordination": 3.0, "bond_A": 2.093, "bader_charge_e": -1.34}}, "mean_anion_shifts_from_fluorite_A": {"tetragonal_along_a": 0.367, "polar_along_c": 0.622, "antipolar_along_c": 0.622}, "mean_stress_in_the_plane_GPa": -1.8}, "gap_eV": {"r²SCAN+rVV10": 3.55, "HSE06": 4.77}}}}, "easiest_uniform_route": {"r²SCAN+rVV10": "by the tetragonal structure or with the layers changing roles (within 2 meV)", "note": "r²SCAN+rVV10 counts the second band with the layers changing roles. The other methods have only the first bands."}, "lowest_free_path_found": {"search": "PET-MAD relaxed 14 paths, towards 3 reversed states. The one that was kept, by its r²SCAN+rVV10 top, began as the route across the cation planes, taken by single rows of oxygen. It has 7 high summits in PET-MAD, of which r²SCAN+rVV10 refined 1. No path began from the second, lower band with the layers changing roles, which might have led to a lower one.", "barrier_meV_per_formula_unit": {"r²SCAN+rVV10": 37.5, "r²SCAN": 38.0, "PBEsol": 34.8, "LDA": 37.6, "HSE06": 39.2}, "PET-MAD": {"deepest_well_on_the_way_under_both_polar_states_meV_per_formula_unit": 15}, "r²SCAN+rVV10": {"barrier_eV_per_cell": 1.2, "barrier_over_the_lowest_uniform_one": 0.66, "rows_of_oxygen_at_the_top": {"under a fifth of the way": 0, "on their way": 4, "over four fifths of the way": 4}}, "top": {"r²SCAN+rVV10": {"a_b_c_A": [5.183, 5.028, 5.083], "angles_deg": [88.4, 89.2, 89.4], "volume_per_cation_site_A3": 33.09, "by_element": {"Ti": {"coordination": 6.0, "bond_A": 2.025, "bader_charge_e": 2.35}, "Hf": {"coordination": 6.6, "bond_A": 2.123, "bader_charge_e": 2.72}, "Zr": {"coordination": 6.7, "bond_A": 2.137, "bader_charge_e": 2.69}, "O": {"coordination": 3.3, "bond_A": 2.119, "bader_charge_e": -1.34}}, "mean_anion_shifts_from_fluorite_A": {"tetragonal_along_a": 0.297, "polar_along_c": 0.846, "antipolar_along_c": 0.85}, "mean_stress_in_the_plane_GPa": -1.0}, "gap_eV": {"r²SCAN+rVV10": 3.46, "HSE06": 4.74}}}, "changes": {"from": "Hf0.5Zr0.5O2 with Ti on 6.25% of the cation sites, as a (111) film at 0% biaxial strain", "the barrier to uniform reversal by the tetragonal structure, in meV per formula unit": {"r²SCAN+rVV10": -0.3, "r²SCAN": -2.3, "PBEsol": -1.0, "LDA": 2.1, "HSE06": 0.9, "methods_agree_on_the_sign": "no"}, "the barrier to uniform reversal with the layers changing roles, in meV per formula unit": {"r²SCAN+rVV10": -2.7, "r²SCAN": 2.6, "PBEsol": -3.1, "HSE06": 4.6, "methods_agree_on_the_sign": "no among these, but there is no value in LDA", "note": "The other case's record lists a doubt on this."}, "the barrier to uniform reversal across the cation planes, in meV per formula unit": {"r²SCAN+rVV10": -9.6, "r²SCAN": -9.9, "PBEsol": -9.0, "LDA": -10.5, "HSE06": -10.5, "methods_agree_on_the_sign": "yes"}, "the barrier on the lowest free path found, in meV per formula unit": {"r²SCAN+rVV10": -9.6, "r²SCAN": -5.4, "PBEsol": -11.6, "LDA": -10.1, "methods_agree_on_the_sign": "too close to tell", "note": "The two paths lead to different reversed states, by different routes, which the methods can rank differently."}, "the polarisation that reverses by the tetragonal structure, in μC/cm²": {"r²SCAN+rVV10": 2.6, "r²SCAN": 2.9, "PBEsol": 2.4, "LDA": 2.2, "methods_agree_on_the_sign": "yes"}, "the polarisation that reverses across the cation planes, in μC/cm²": {"r²SCAN": -1.9, "PBEsol": -1.4, "LDA": -1.1, "methods_agree_on_the_sign": "yes"}}, "r²SCAN+rVV10_structure_at_the_top_by_the_tetragonal_structure": {"cell_A": [[10.438, 0.136, 0.091], [0.057, 10.072, 0.091], [0.057, 0.136, 10.089]], "fractional_positions": {"Ti": "0.0085 0.9957 0.0064; 0.2444 0.5082 0.2630", "Hf": "0.0072 0.0044 0.5098; 0.9921 0.2461 0.7617; 0.0093 0.5053 0.5079; 0.9896 0.7460 0.2577; 0.2578 0.2504 0.5110; 0.2573 0.7447 0.5082; 0.4993 0.2468 0.2642; 0.4881 0.2484 0.7600; 0.5038 0.5050 0.0120; 0.5049 0.4971 0.5119; 0.4957 0.7440 0.2604; 0.7445 0.0081 0.7632; 0.7519 0.2485 0.0106; 0.7597 0.2476 0.5151; 0.7517 0.7505 0.0135", "Zr": "0.9911 0.2393 0.2539; 0.0047 0.4971 0.0120; 0.9953 0.7496 0.7629; 0.2459 0.0065 0.2642; 0.2431 0.0039 0.7653; 0.2556 0.2568 0.0239; 0.2435 0.5031 0.7641; 0.2551 0.7500 0.0179; 0.5021 0.0034 0.0123; 0.5034 0.9991 0.5117; 0.4900 0.7471 0.7590; 0.7480 0.9994 0.2641; 0.7475 0.5019 0.2639; 0.7474 0.5039 0.7649; 0.7574 0.7488 0.5172", "O": "0.1474 0.1314 0.1406; 0.1059 0.1423 0.3932; 0.1467 0.1391 0.6429; 0.0901 0.1201 0.8930; 0.0945 0.3818 0.1553; 0.1736 0.4042 0.4047; 0.0891 0.3902 0.6553; 0.1542 0.3786 0.9019; 0.1510 0.6252 0.1454; 0.1035 0.6436 0.3905; 0.1470 0.6364 0.6394; 0.1022 0.6284 0.8908; 0.0868 0.8846 0.1459; 0.1615 0.8943 0.4092; 0.0881 0.8935 0.6581; 0.1557 0.8824 0.9043; 0.3989 0.1296 0.1404; 0.3538 0.1152 0.3906; 0.3960 0.1203 0.6398; 0.3451 0.1255 0.8916; 0.3381 0.3801 0.1636; 0.4194 0.3519 0.4138; 0.3400 0.3665 0.6525; 0.4069 0.3704 0.9042; 0.3986 0.6251 0.1392; 0.3484 0.6078 0.3847; 0.3964 0.6189 0.6367; 0.3506 0.6212 0.8911; 0.3421 0.8703 0.1550; 0.4113 0.8551 0.4078; 0.3378 0.8648 0.6527; 0.4068 0.8692 0.9033; 0.6497 0.1315 0.1403; 0.6054 0.1289 0.3894; 0.6455 0.1345 0.6393; 0.5978 0.1379 0.8904; 0.5905 0.3868 0.1549; 0.6626 0.3838 0.4057; 0.5908 0.3876 0.6581; 0.6572 0.3922 0.9085; 0.6471 0.6309 0.1392; 0.6016 0.6275 0.3886; 0.6462 0.6321 0.6401; 0.6009 0.6379 0.8922; 0.5898 0.8861 0.1552; 0.6584 0.8835 0.4058; 0.5918 0.8880 0.6576; 0.6604 0.8933 0.9076; 0.9040 0.1007 0.1339; 0.8549 0.1203 0.3894; 0.8977 0.1178 0.6404; 0.8458 0.1274 0.8852; 0.8404 0.3551 0.1552; 0.9167 0.3656 0.4043; 0.8399 0.3617 0.6565; 0.9051 0.3699 0.9023; 0.8989 0.6110 0.1418; 0.8538 0.6207 0.3901; 0.9002 0.6186 0.6403; 0.8513 0.6284 0.8890; 0.8332 0.8496 0.1625; 0.9120 0.8695 0.4016; 0.8403 0.8652 0.6578; 0.9126 0.8762 0.9122"}}, "notes_on_the_results": {"doubts": ["In LDA the band with the layers changing roles settled on another way than in r²SCAN+rVV10, so its top (56.1 meV per formula unit) isn't counted as this route's barrier."]}, "run_times": ["tighter r²SCAN+rVV10 relaxations of the phases in our DFT code, 6 runs (96 atoms): 71 to 171 s each on 8 vCPUs (Intel Xeon).", "one route's r²SCAN+rVV10 relaxations and elastic bands in our DFT code, with starts and steps from PET-MAD, 5 runs (96 atoms): 507 to 2,117 s each on 8 vCPUs (Intel Xeon).", "a search for paths with PET-MAD, and its r²SCAN+rVV10 saddles in our DFT code, 2 runs (96 atoms): 1,381 to 1,717 s each on 16 vCPUs (Intel Xeon).", "r²SCAN+rVV10 single points in our DFT code, with a search for lower electronic states and Bader charges (96 atoms): 2,718 s on 8 vCPUs (Intel Xeon).", "the phases, bands and saddle relaxed again in r²SCAN, in our DFT code, with steps from PET-MAD (96 atoms): 4,476 s on 8 vCPUs (Intel Xeon).", "tighter r²SCAN relaxations of the phases in our DFT code (96 atoms): 1,165 s on 8 vCPUs (Intel Xeon).", "r²SCAN single points in our DFT code, with a search for lower electronic states (96 atoms): 2,676 s on 8 vCPUs (Intel Xeon).", "the phases, bands and saddle relaxed again in PBEsol, in our DFT code, with steps from PET-MAD (96 atoms): 2,741 s on 8 vCPUs (Intel Xeon).", "tighter PBEsol relaxations of the phases in our DFT code (96 atoms): 340 s on 8 vCPUs (Intel Xeon).", "PBEsol single points in our DFT code, with a search for lower electronic states (96 atoms): 299 s on 8 vCPUs (Intel Xeon).", "the phases, bands and saddle relaxed again in LDA, in our DFT code, with steps from PET-MAD (96 atoms): 2,341 s on 8 vCPUs (Intel Xeon).", "tighter LDA relaxations of the phases in our DFT code (96 atoms): 271 s on 8 vCPUs (Intel Xeon).", "LDA single points in our DFT code, with a search for lower electronic states (96 atoms): 568 s on 8 vCPUs (Intel Xeon).", "HSE06 single points in our DFT code, with a search for lower electronic states (96 atoms): 2,740 s on 16 vCPUs (Intel Xeon).", "r²SCAN+rVV10 single points in our DFT code, with a search for lower electronic states and Berry phases (96 atoms): 4,792 s on 8 vCPUs (Intel Xeon).", "r²SCAN single points in our DFT code, with a search for lower electronic states and Berry phases (96 atoms): 3,158 s on 8 vCPUs (Intel Xeon).", "PBEsol single points in our DFT code, with a search for lower electronic states and Berry phases (96 atoms): 450 s on 8 vCPUs (AMD EPYC).", "LDA single points in our DFT code, with a search for lower electronic states and Berry phases (96 atoms): 548 s on 8 vCPUs (Intel Xeon).", "r²SCAN+rVV10 single points in our DFT code, with a search for lower electronic states (96 atoms): 325 s on 8 vCPUs (Intel Xeon).", "HSE06 single points in our DFT code, with a search for lower electronic states (96 atoms): 94 s on one H100."]}